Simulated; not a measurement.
{"material": "amorphous Si₈₁Zr₁₉ oxide", "family": "silicate glasses and oxynitrides", "design": {"base": "Si", "second": "Zr", "second_percent": 19, "third": null, "third_percent": 0, "fourth": null, "fourth_percent": 0, "nitrogen": 0}, "nominal_atomic_percent": {"O": 66.67, "Si": 27.0, "Zr": 6.33}, "method": "One cell of this glass, which learned potentials quenched from the melt and DFT then relaxed. One cell's values scatter about the glass's. Springs kept the hot anions from pairing. So fast a quench leaves more disorder than a real glass has, and the composition may really crystallise or unmix. VASP then calculated the cells in r²SCAN+rVV10 at one k-point, without spin. A cell counts as relaxed if no force is over 0.15 eV/Å. A learned potential proposes how the ions follow a strain or a field, and directions in which it slides are pinned. That can leave one cell's modulus a fifth too high. The moduli are Voigt's averages, an upper bound. Neighbours are counted within 1.32 times the cation's usual distance to its three nearest anions, and their means are over the cations. The mean bond length averages each kind of bond's median. The formation energy is from the elements' crystals and molecules, whose runs had their own cutoff and k-meshes, with no correction. The electrons' responses are plain r²SCAN's. The spectrum is of independent electrons on a finer mesh, with the empty bands raised by HSE06's shift. Tauc's line is fitted where α is 30,000 to 200,000 per cm, and no gap is given where it ends well below the cells' lowest transitions. The index is at 633 nm, from ε∞ in a finite field, with that spectrum's dispersion.", "check_against_measurements": {"summary": "Against measurements on dense films and bulk glasses of oxides and oxynitrides, this method's mean error, and its root-mean-square error in a change, were: density 1% low and 5% (45 cases); Young's modulus 18% low and 21% (29 cases); index 1% high and 3% (34 cases); dielectric constant κ 3% low and 37% (76 cases); Tauc gap 13% low and 23% (31 cases, and 1 with no value). Over amorphous materials of all sorts, they were 1% high and 2% for 50 bond lengths, and 1% high and 13% for 53 coordination numbers. No formation energy or thermal conductivity was compared.", "properties": {"density": {"bar": "met", "least_change_taken_as_resolved": "12%"}, "Young's modulus": {"bar": "missed, with an error in a change of 21% (23% among films), against a bar of 11% and 64% for predicting no change", "least_change_taken_as_resolved": "26%"}, "refractive index": {"bar": "missed, with an error in a change of 4.1% among films, against a bar of 3.5% and 19% for predicting no change", "least_change_taken_as_resolved": "7%"}, "dielectric constant κ": {"bar": "missed, with an error in a change of 37% (45% among films), against a bar of 15% and 90% for predicting no change", "least_change_taken_as_resolved": "57%"}, "Tauc gap": {"bar": "missed, with an error in a change of 23%, against a bar of 9% and 39% for predicting no change", "least_change_taken_as_resolved": "26%"}, "mean bond length": {"bar": "missed, with an error in a change of 2.7% among films, against a bar of 2% and 22% for predicting no change", "least_change_taken_as_resolved": "4%"}, "mean coordination number": {"bar": "missed, with an error in a change of 13% (15% among films), against a bar of 10% and 69% for predicting no change", "least_change_taken_as_resolved": "17%"}}}, "atoms_in_the_cell": {"O": 68, "Si": 27, "Zr": 7}, "density_g_per_cm3": 2.676, "youngs_modulus_gpa": 53.034, "mean_coordination": 4.059, "mean_bond_length_angstrom": 1.695, "formation_energy_ev_per_atom": -3.095, "bulk_modulus_gpa": 36.554, "shear_modulus_gpa": 21.076, "failures": [], "structure_from_the_learned_potential": {"cubic_cell_side_angstrom": 11.545, "positions_angstrom": {"O": [[5.9, 0.607, 9.109], [7.53, 4.944, 9.259], [8.858, 6.558, 2.626], [9.295, 4.589, 0.664], [6.153, 2.668, 4.809], [5.812, 2.749, 2.177], [1.641, 3.73, 9.241], [1.507, 10.923, 9.622], [8.192, 1.632, 1.827], [11.192, 2.236, 8.35], [10.773, 5.901, 5.495], [3.575, 10.709, 2.694], [10.704, 4.21, 10.08], [4.168, 1.406, 3.702], [1.164, 11.074, 0.749], [5.839, 6.307, 3.622], [0.674, 4.278, 3.418], [10.383, 7.333, 7.81], [3.934, 2.406, 9.557], [1.669, 1.652, 10.819], [6.124, 8.444, 1.334], [1.594, 2.077, 2.286], [7.897, 11.002, 5.71], [11.267, 8.491, 2.402], [10.843, 0.421, 10.728], [7.517, 9.224, 3.734], [2.144, 5.438, 5.894], [6.399, 8.769, 5.955], [10.594, 2.368, 2.547], [11.309, 4.762, 7.621], [8.848, 1.601, 4.354], [6.455, 6.708, 7.612], [8.519, 3.935, 3.067], [10.139, 9.228, 5.559], [3.325, 6.65, 3.937], [1.416, 7.935, 5.096], [8.27, 11.481, 10.222], [1.419, 8.564, 11.128], [0.374, 2.506, 5.871], [0.971, 0.24, 7.169], [7.712, 1.893, 6.709], [6.505, 7.679, 10.482], [10.963, 6.428, 11.544], [3.6, 7.508, 6.488], [8.75, 5.435, 7.019], [4.127, 5.533, 1.695], [6.412, 1.318, 11.505], [7.743, 8.954, 8.107], [4.226, 4.134, 3.838], [7.062, 5.542, 1.265], [4.891, 5.199, 10.743], [3.447, 0.33, 8.106], [6.462, 4.231, 6.913], [6.039, 10.282, 10.958], [2.579, 6.308, 11.311], [2.973, 3.725, 0.049], [2.436, 9.619, 7.506], [2.875, 7.607, 9.074], [0.304, 3.998, 0.867], [6.038, 0.151, 2.274], [10.213, 10.389, 8.771], [5.487, 10.785, 4.62], [4.077, 8.544, 11.217], [5.002, 8.875, 8.165], [10.048, 0.688, 6.506], [5.074, 2.074, 7.147], [0.74, 10.853, 3.868], [9.883, 9.548, 11.241]], "Si": [[4.599, 1.36, 8.51], [0.062, 3.715, 8.857], [6.68, 0.116, 10.436], [8.488, 5.13, 1.967], [7.303, 5.336, 7.709], [10.274, 5.94, 7.026], [11.431, 1.42, 6.951], [4.825, 11.472, 3.325], [2.609, 6.894, 5.367], [2.565, 2.874, 10.287], [10.766, 4.84, 0.019], [0.436, 3.185, 2.266], [4.4, 5.66, 3.277], [5.673, 8.771, 11.365], [2.746, 7.791, 10.679], [6.389, 8.322, 7.512], [6.848, 9.973, 4.984], [8.622, 0.917, 5.793], [3.632, 5.182, 0.213], [6.615, 1.474, 1.542], [0.904, 0.236, 10.859], [9.048, 2.391, 2.966], [3.476, 8.413, 7.813], [5.058, 2.78, 3.632], [6.35, 2.719, 6.411], [2.064, 11.064, 8.112], [9.76, 10.84, 10.261]], "Zr": [[7.093, 7.551, 2.767], [9.594, 9.125, 7.435], [11.243, 8.322, 0.47], [1.831, 0.133, 2.505], [0.577, 4.433, 5.356], [0.045, 9.046, 4.26], [6.708, 5.772, 10.833]]}}, "structure_relaxed_by_dft": {"cubic_cell_side_angstrom": 11.553, "positions_angstrom": {"O": [[5.897, 0.598, 9.118], [7.52, 4.931, 9.263], [8.863, 6.563, 2.628], [9.296, 4.607, 0.661], [6.15, 2.657, 4.805], [5.81, 2.741, 2.175], [1.644, 3.736, 9.263], [1.499, 10.941, 9.621], [8.196, 1.617, 1.842], [11.216, 2.236, 8.359], [10.772, 5.906, 5.496], [3.564, 10.7, 2.699], [10.706, 4.22, 10.081], [4.159, 1.4, 3.706], [1.153, 11.066, 0.746], [5.843, 6.305, 3.635], [0.679, 4.286, 3.413], [10.399, 7.34, 7.824], [3.937, 2.403, 9.568], [1.679, 1.653, 10.841], [6.116, 8.435, 1.339], [1.605, 2.077, 2.27], [7.891, 11.03, 5.701], [11.296, 8.489, 2.407], [10.848, 0.438, 10.739], [7.509, 9.248, 3.723], [2.143, 5.436, 5.899], [6.432, 8.782, 5.969], [10.608, 2.373, 2.532], [11.325, 4.766, 7.626], [8.884, 1.607, 4.363], [6.47, 6.722, 7.616], [8.532, 3.932, 3.07], [10.131, 9.242, 5.569], [3.322, 6.653, 3.941], [1.407, 7.933, 5.112], [8.274, 11.491, 10.223], [1.427, 8.578, 11.116], [0.358, 2.503, 5.864], [0.975, 0.238, 7.161], [7.722, 1.915, 6.71], [6.526, 7.682, 10.486], [10.968, 6.444, 11.548], [3.606, 7.514, 6.487], [8.763, 5.438, 7.04], [4.129, 5.555, 1.697], [6.415, 1.304, 11.521], [7.757, 8.969, 8.132], [4.223, 4.132, 3.83], [7.053, 5.532, 1.282], [4.9, 5.235, 10.752], [3.446, 0.339, 8.103], [6.464, 4.251, 6.889], [6.046, 10.282, 10.969], [2.574, 6.311, 11.317], [2.991, 3.73, 0.058], [2.445, 9.626, 7.519], [2.883, 7.601, 9.071], [0.305, 4.01, 0.859], [6.033, 0.146, 2.291], [10.238, 10.407, 8.783], [5.472, 10.784, 4.637], [4.086, 8.539, 11.212], [5.009, 8.883, 8.17], [10.045, 0.689, 6.533], [5.085, 2.088, 7.16], [0.736, 10.857, 3.878], [9.89, 9.568, 11.257]], "Si": [[4.603, 1.362, 8.515], [0.067, 3.721, 8.864], [6.684, 0.11, 10.442], [8.488, 5.129, 1.973], [7.305, 5.34, 7.712], [10.286, 5.944, 7.036], [11.436, 1.417, 6.957], [4.814, 11.469, 3.337], [2.61, 6.895, 5.372], [2.573, 2.878, 10.304], [10.77, 4.85, 0.013], [0.445, 3.19, 2.255], [4.399, 5.664, 3.28], [5.681, 8.769, 11.37], [2.751, 7.789, 10.675], [6.403, 8.336, 7.528], [6.849, 9.989, 4.986], [8.629, 0.927, 5.801], [3.639, 5.195, 0.215], [6.618, 1.461, 1.551], [0.903, 0.241, 10.866], [9.065, 2.386, 2.967], [3.484, 8.415, 7.815], [5.053, 2.775, 3.628], [6.352, 2.73, 6.407], [2.067, 11.076, 8.113], [9.768, 10.86, 10.27]], "Zr": [[7.094, 7.555, 2.779], [9.609, 9.136, 7.457], [11.265, 8.34, 0.468], [1.826, 0.125, 2.505], [0.571, 4.435, 5.353], [0.038, 9.049, 4.27], [6.731, 5.774, 10.847]]}}, "run_times": ["melt and quench on the learned potential PET-MAD-S 1.6, 6 runs (99 to 102 atoms): 9,309 to 10,165 s each on 4 vCPUs (AMD EPYC).", "r²SCAN+rVV10 relaxation in VASP, 6 runs (99 to 102 atoms): 240 to 443 s each on 16 vCPUs (AMD EPYC, Intel Xeon).", "r²SCAN response to a field in VASP, 4 runs (99 to 102 atoms): 1,041 to 1,680 s each on 16 vCPUs (AMD EPYC, Intel Xeon).", "r²SCAN response to a field in VASP (again, by damped steps, as the Born charges had missed their sum rule), 4 runs (99 to 102 atoms): 1,041 to 1,301 s each on 16 vCPUs (Intel Xeon).", "r²SCAN+rVV10 force constants in VASP, 4 runs (99 to 102 atoms): 259 to 589 s each on 16 vCPUs (AMD EPYC, Intel Xeon).", "r²SCAN+rVV10 elastic constants in VASP, 6 runs (99 to 102 atoms): 603 to 950 s each on 16 vCPUs (Intel Xeon).", "HSE06 levels in VASP, 4 runs (99 to 102 atoms): 132 to 212 s each on 16 vCPUs (AMD EPYC, Intel Xeon).", "r²SCAN optical spectrum in VASP, 4 runs (99 to 102 atoms): 430 to 638 s each on 16 vCPUs (Intel Xeon)."]}